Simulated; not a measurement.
{"formula": "Ti5Si3", "space_group": "P6_3/mcm", "property": "the elastic constants, and the bulk, shear and Young's moduli", "method": {"name": "small strains, starting from the crystal as relaxed in PBE", "program": "our DFT code", "run_in": "PBE", "as_run": ["Our DFT code strained the relaxed crystal, in PBE."], "in_general": "The cell is strained slightly along each independent direction, its atoms are relaxed, and the elastic constants are read from the stresses, in the ground state's own method and magnetic order. The moduli are Hill's means for a dense polycrystal at 0 K. They say how a perfect crystal gives at first, and nothing of when it yields or breaks. Our DFT code, VASP or ABINIT gives the forces and stresses, and our own scripts fit the constants to them. Outside our DFT code they also relax the atoms, and they correct VASP's stress for its cutoff."}, "notes": ["Our DFT code strained the relaxed crystal, in PBE."], "structure": {"cell": {"a": 7.47, "c": 5.13}, "sites": [["Ti", "4d", "1/3", "2/3", 0], ["Ti", "6g", 0.2503, 0, 0.25], ["Si", "6g", 0.6081, 0, 0.25]], "relaxed_in": "PBE", "starting_structure": "a measured one from the Crystallography Open Database"}, "values": {"bulk_modulus_in_GPa": 140, "shear_modulus_in_GPa": 94, "Young's_modulus_in_GPa": 230}, "notes_on_the_results": {"notes": ["Elastic constants in GPa (atoms relaxed under strains of about 2%, x along a and y in the plane of a and b): C₁₁ = 280, C₁₂ = 111, C₁₃ = 53.7, C₃₃ = 268, C₄₄ = 92.8.", "A polycrystal, by Hill's mean: bulk modulus 140 GPa, shear modulus 94.0 GPa, Young's modulus 230 GPa, Poisson's ratio 0.23."]}, "run_times": {"this_calculation": ["Our DFT code, PBE relaxation in a fixed cell for the elastic constants, 4 runs (16 atoms, 1,053 k-points): from 22 s (4 steps) to 79 s (5 steps) on 16 vCPUs (AMD EPYC), summing to 3.4 min."]}}